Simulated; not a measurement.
{"formula": "Ca2Mg5Si8O22F2", "space_group": "C2/m", "property": "Seebeck coefficient against doping and temperature", "of": {"carriers": "electrons"}, "method": {"name": "Boltzmann equation at a constant relaxation time, on r²SCAN's bands with spin–orbit coupling", "program": "The DFT code and BoltzTraP2 26.3.1", "known_error": "In our only tests with gaps over 1 eV in r²SCAN, on three oxides and TiCoSb, whose gaps reach 2.2 eV, it fell short of all 14 measured coefficients, typically by a third. Our checks add no k-points between the lines that a note describes, so a value can occasionally be off by several times what they show, above all where many bands cross near an edge, as in a supercell."}, "notes": ["Each mass is that of one parabolic band with as many electrons and the same conductivity or Seebeck coefficient.", "The values without an axis are for grains of all orientations side by side. In so low a symmetry the axes are the conductivity's principal ones, which are found anew at each doping and temperature.", "While one sign of carrier conducts, the coefficient depends on how the relaxation time changes with energy, and not on its length. The second set of values has scattering in proportion to the density of states, which in doped crystals missed measurements by more, nearly always falling short, and sometimes had the wrong sign.", "The highest power factor is sought among the dopings of 10¹⁷ to 10²¹ per cm³ that give the coefficient the carriers' own sign, and leave the Fermi level within 0.5 eV of the gap.", "Doping only moves the Fermi level in the static crystal's bands, which is crude at 10²¹ per cm³. Phonon drag and polarons are left out, and whether the crystal can be so doped or so heated isn't calculated.", "The remaining notes are on the crystal's structure and ground state.", "The gap in r²SCAN is typically 20 to 30% too narrow, by our tests."], "values": {"net_doping_per_cm3": [1e+18, 1e+19, 1e+20, 1e+21], "seebeck_coefficient_microvolt_per_K": {"300 K": [-399, -208, -66, null], "600 K": [-489, -293, -120, null], "900 K": [-542, -345, -162, null]}, "seebeck_coefficient_with_scattering_by_density_of_states_microvolt_per_K": {"300 K": [-354, -168, -43, null], "600 K": [-442, -248, -85, null], "900 K": [-494, -298, -120, null]}, "seebeck_coefficient_by_axis_microvolt_per_K": {"best conducting": {"300 K": [-399, -208, -66, null], "600 K": [-489, -293, -121, null], "900 K": [-542, -346, -162, null]}, "second": {"300 K": [-399, -208, -66, null], "600 K": [-489, -293, -120, null], "900 K": [-542, -345, -162, null]}, "third": {"300 K": [null, null, -65, null], "600 K": [-488, -293, -119, null], "900 K": [-542, -345, -162, null]}}, "conductivity_over_relaxation_time_1e18_per_ohm_m_s": {"300 K": [0.058, 0.58, 5.6, null], "600 K": [0.057, 0.57, 5.5, null], "900 K": [0.055, 0.55, 5.4, null]}, "conductivity_over_relaxation_time_by_axis_1e18_per_ohm_m_s": {"best conducting": {"300 K": [0.061, 0.61, 5.9, null], "600 K": [0.06, 0.59, 5.8, null], "900 K": [0.058, 0.58, 5.7, null]}, "second": {"300 K": [0.059, 0.58, 5.7, null], "600 K": [0.057, 0.57, 5.6, null], "900 K": [0.056, 0.56, 5.5, null]}, "third": {"300 K": [null, null, 5.3, null], "600 K": [0.053, 0.53, 5.2, null], "900 K": [0.052, 0.52, 5.1, null]}}, "fermi_level_above_the_conduction_band_bottom_eV": {"300 K": [-0.05, 0.01, 0.16, null], "600 K": [-0.16, -0.04, 0.14, null], "900 K": [-0.29, -0.11, 0.12, null]}, "conductivity_mass_in_electron_masses": {"300 K": [0.48, 0.49, 0.5, null], "600 K": [0.5, 0.5, 0.51, null], "900 K": [0.51, 0.51, 0.52, null]}, "seebeck_mass_in_electron_masses": {"300 K": [0.48, 0.48, 0.48, null], "600 K": [0.48, 0.48, 0.49, null], "900 K": [0.49, 0.49, 0.49, null]}, "highest_power_factor_over_relaxation_time_1e10_W_per_m_K2_s": {"300 K": 2.9, "600 K": 8.0, "900 K": 15}, "doping_at_that_power_factor_per_cm3": {"300 K": 3e+19, "600 K": 8e+19, "900 K": 2e+20}, "seebeck_coefficient_at_that_power_factor_microvolt_per_K": {"300 K": -134, "600 K": -132, "900 K": -134}, "gap_of_these_bands_eV": 5.98}, "structure": {"cell": {"a": 9.82, "b": 17.998, "c": 5.268, "beta": 104.65}, "sites": [["Ca", "4g", 0, 0.2779, 0], ["Mg", "2c", 0, 0, 0.5], ["Mg", "4g", 0, 0.0883, 0], ["Mg", "4h", 0, 0.1762, 0.5], ["Si", "8j", 0.2111, 0.3289, 0.6957], ["Si", "8j", 0.218, 0.4163, 0.2029], ["O", "4i", 0.3405, 0, 0.7926], ["O", "8j", 0.1124, 0.0848, 0.718], ["O", "8j", 0.1185, 0.1698, 0.2244], ["O", "8j", 0.1354, 0.2512, 0.7081], ["O", "8j", 0.1527, 0.3647, 0.3989], ["O", "8j", 0.1551, 0.3807, 0.9117], ["F", "4i", 0.1017, 0, 0.2121]], "relaxed_in": "r²SCAN", "starting_structure": "a measured one from the Crystallography Open Database"}, "ground_state": {"method": "r²SCAN", "program": "dft", "energy_above_hull_meV_per_atom": 0, "magnetic_order": "none"}, "notes_on_the_results": {"notes": ["The bands have a gap of 5.98 eV, against a gap of 5.98 eV without spin–orbit coupling.", "Within 0.3 eV of their bottom, the conduction bands have minima at Γ (one valley).", "The sums count the calculated bands' states within 1.2 eV of the band edges, with BoltzTraP2's limit on the Fermi function's argument (fd._FD_XMAX) set to 60. For the second set, our script finds the mean squared velocity at each energy in bins of 0.005 meV, on up to eight randomly shifted k-meshes.", "BoltzTraP2 interpolated the bands from 335 k-points that symmetry leaves distinct, and misses further points near the edges by about 1 meV. The crystal's lattice planes lie up to 9.0 Å apart, so each k-point near a band edge was put on a line of 12 across the zone, at right angles to those planes. As a check, the sums were repeated with lines of half as many, and with a Fourier series that is smoother from one line to the next, each time with other random shifts. That changes the given tables of Seebeck coefficients and conductivities by 4% or less, with a coefficient's size taken as at least 86 μV/K and at most 500. Any that it changes by over 5%, or doesn't give, is null, as is an axis's coefficient wherever its conductivity is. So is any mass or power factor that rests on one, or itself changes by over 10%, or whose best doping isn't settled.", "A Seebeck coefficient is also null where the Fermi level would lie over 0.5 eV beyond the gap, which wasn't calculated."]}, "run_times": {"this_property": ["r²SCAN+SOC single point with band energies, 3 runs (39 atoms, 24 k-points): from 36 s (bands at 25 k-points) to 91 s (bands at 75 k-points) on 16 vCPUs (AMD EPYC), summing to 3.1 min.", "r²SCAN+SOC single point with band energies, 2 runs (39 atoms, 24 k-points): 6.0 min (bands at 116 k-points) and 7.3 min (bands at 117 k-points) on 16 vCPUs (Intel Xeon).", "BoltzTraP2, band interpolation and Boltzmann transport, 3 runs (39 atoms, 15 bands): from 19 s to 26 s (both of those: 335 irreducible k-points) on 4 vCPUs (AMD EPYC), summing to 68 s.", "BoltzTraP2, band interpolation and search for valleys (39 atoms, 15 bands, 108 irreducible k-points): 2 s on 4 vCPUs (Intel Xeon).", "Together these used 4.5 vCPU-hours."]}}